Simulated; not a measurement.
{"formula": "BaZn2", "space_group": "C2/c", "property": "core-level shift in X-ray photoemission", "of": {"line": "Zn 2p", "reference": "zinc, in space group 194"}, "method": {"name": "r²SCAN without spin–orbit coupling, with a core electron lifted to the Fermi level on one atom in a supercell of 36 atoms, and the valence electrons relaxed (ΔSCF). Our own script subtracts the reference crystal's result", "program": "VASP 6.6.1", "known_error": "In our tests on 43 lines of metals it missed the measured shifts by 0.3 eV on average, and Pd's and Pt's in intermetallics were about 0.6 too high."}, "notes": ["A positive shift is a higher binding energy than the reference's. The initial-state part is from the level's depth in the ground state, and the screening part is positive where the hole is screened less well than in the reference. Satellites, vibrations and surfaces are left out.", "The level's depth is from the crystal's own cell, and the screening part from two runs of the supercell with the same settings, with the hole and without. There the hole's atom is a species of its own, and the others may have softer PAW files.", "The reference was calculated at its measured structure."], "structure": {"cell": {"a": 9.519, "b": 7.549, "c": 5.049, "beta": 121.59}, "sites": [["Ba", "4e", 0, 0.1859, 0.25], ["Zn", "8f", 0.1665, 0.4046, 0.9159]], "relaxed_in": "r²SCAN", "starting_structure": "a calculated one from the Materials Project"}, "values": {"binding_energy_from_the_fermi_level_eV": 1021.29, "binding_energy_shift_eV": -0.51, "initial_state_part_eV": -0.44, "screening_part_eV": -0.07, "counted_from": "the Fermi level", "reference_counted_from": "the Fermi level"}, "ground_state": {"method": "r²SCAN", "program": "our DFT code", "energy_above_hull_meV_per_atom": 25, "magnetic_order": "none"}, "notes_on_the_results": {"notes": ["The remaining notes are on the crystal's structure and ground state.", "The crystal's structure is within 0.1 Å of space group Imma."]}, "run_times": {"this_property": ["VASP, r²SCAN ground state with its core levels, 2 runs: 24 s (2 atoms, 8,750 k-points) and 1.8 min (6 atoms, 594 k-points) on 16 vCPUs (AMD EPYC).", "VASP, r²SCAN ΔSCF core-level binding energy from a ground state and a core-hole run, 2 runs (36 atoms): 4.3 min (4×4×4 k-mesh) and 20 min (36 k-points) on 16 vCPUs (AMD EPYC).", "Together these used 7.0 vCPU-hours.", "Its runs, timed or not, include those on its reference."]}}